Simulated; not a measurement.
{"formula": "CuCl", "space_group": "F-43m", "property": "the elastic constants, and the bulk, shear and Young's moduli", "method": {"name": "small strains, starting from the crystal as relaxed in MS2", "program": "VASP 6.6.1", "run_in": "MS2", "as_run": ["VASP strained the relaxed crystal, in MS2."], "in_general": "The cell is strained slightly along each independent direction, its atoms are relaxed, and the elastic constants are read from the stresses, in the ground state's own method and magnetic order. The moduli are Hill's means for a dense polycrystal at 0 K. They say how a perfect crystal gives at first, and nothing of when it yields or breaks. Our DFT code, VASP or ABINIT gives the forces and stresses, and our own scripts fit the constants to them. Outside our DFT code they also relax the atoms, and they correct VASP's stress for its cutoff."}, "notes": ["VASP strained the relaxed crystal, in MS2."], "structure": {"cell": {"a": 5.367}, "sites": [["Cu", "4a", 0, 0, 0], ["Cl", "4c", 0.25, 0.25, 0.25]], "relaxed_in": "MS2", "starting_structure": "a measured one from the Crystallography Open Database"}, "values": {"bulk_modulus_in_GPa": 55, "shear_modulus_in_GPa": 8, "Young's_modulus_in_GPa": 23}, "notes_on_the_results": {"notes": ["Elastic constants in GPa (atoms relaxed under strains of about 1%): C₁₁ = 61.2, C₁₂ = 51.2, C₄₄ = 11.0.", "A polycrystal, by Hill's mean: bulk modulus 54.5 GPa, shear modulus 8.0 GPa, Young's modulus 22.9 GPa, Poisson's ratio 0.43."]}, "run_times": {"this_calculation": ["The learned potential PET-OMat, finite-difference Hessian to precondition DFT's relaxation, 3 runs (2 atoms): 1 to 7 s each on 4 vCPUs (Intel Xeon), summing to 15 s.", "VASP, MS2 relaxation in a fixed cell for the elastic constants, 2 runs (2 atoms, 11×11×11 k-mesh, 2 steps): 77 s to 1.9 min each on 16 vCPUs.", "VASP, MS2 relaxation in a fixed cell for the elastic constants (2 atoms, 11×11×11 k-mesh, 1 step): 83 s on 4 vCPUs (Intel Xeon).", "Together these used 58 vCPU-minutes."]}}